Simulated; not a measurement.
{"formula": "MnO(SeO4)", "space_group": "C2/c", "property": "magnetocrystalline anisotropy and orbital moments", "method": {"name": "r²SCAN with spin–orbit coupling, in the projected form, by second variation, without the spins' canting", "program": "dft", "known_error": "On insulators with first-row d³ or high-spin d⁵ ions in our tests, it missed the measured anisotropy by up to 0.35 meV per magnetic atom. On eight of those in the DFT code, second variation missed by up to 0.13 meV, which was half of that crystal's measured value, and gave the wrong sign for one with a tiny anisotropy. r²SCAN has no unique form for spins that can tilt. On 60 random magnets with small cells, in the DFT code but with older PAW data and coarser k-meshes, the spin–orbit part in its multicollinear form, which we trust less, differed from the projected form's by a median of 21%, and had the other sign for 6."}, "notes": ["These values belong to the calculated collinear order, which may well not be the real one, and another order would have others.", "Spin–orbit coupling is added to the collinear state by second variation. In r²SCAN the spin moments within atomic spheres are Mn ±2.20 μB. This calculation leaves out the U, so its moments and gap differ from the ground state's. Without spin–orbit coupling, and on a rough k-mesh, the gap is about 0.9 eV.", "The anisotropy is for 0 K, and includes the dipolar energy. We haven't tested the orbital moments against measurements.", "The remaining notes are on the crystal's structure and ground state.", "In our tests on oxides, the gap in r²SCAN with a U missed measured ones by 0.5 eV on average, and was about as often too wide as too narrow.", "r²SCAN+U can choose the wrong magnetic order, or give one to a crystal that really has none."], "structure": {"cell": {"a": 6.434, "b": 8.359, "c": 6.822, "beta": 113.72}, "sites": [["Mn", "4a", 0, 0, 0], ["Se", "4e", 0, 0.3172, 0.25], ["O", "4e", 0, 0.9349, 0.25], ["O", "8f", 0.118, 0.2091, 0.1193], ["O", "8f", 0.1895, 0.4323, 0.4322]], "relaxed_in": "r²SCAN+U (U = 1.7 eV on Mn)", "starting_structure": "a calculated one from the Materials Project"}, "values": {"anisotropy_constant_MJ_per_m3": 0.063, "anisotropy_energy_meV_per_magnetic_atom": 0.033, "easy_axis": "[301]", "hard_axis": "[0.06 0 1]", "direction_is_clear_of_the_known_error": false, "orbital_moments_μB": {"spins along [301]": {"Mn": -0.014}, "spins along b": {"Mn": -0.016}}}, "ground_state": {"method": "r²SCAN+U", "program": "dft", "energy_above_hull_meV_per_atom": 108, "magnetic_order": "antiferromagnetic"}, "notes_on_the_results": {"notes": ["In the calculated order, spins are opposed in all of the Mn–Mn pairs at 3.41 Å. The real crystal's pattern can be another.", "The easiest direction comes out as [301]. Spins along b cost 0.0329 meV per magnetic atom more, and along [0.06 0 1], the hardest, 0.1493. The barrier between the first two is K = 0.063 MJ/m³, to within about 0.001 from the k-points and their smearing. K is less than semilocal functionals usually miss by in an insulator, so which direction is easier isn't settled.", "In meV per magnetic atom, the energy along b less that along [301] is made of +0.0335 from spin–orbit coupling in second variation and −0.0006 from the dipolar fields between the atoms (without a sample's shape). Half the change in each element's spin–orbit energy is Mn +0.0310, Se −0.0002, O +0.0023. That splits what two elements cause together equally between them, and would add up to the first part if second order were exact.", "Orbital moments are means over a site's atoms, projected on orthogonalised (Löwdin) atomic orbitals, in second variation, and positive where parallel to the atom's spin.", "The dipolar part is summed over the spin density of the run without spin–orbit coupling. It leaves out each atom's field on itself, taking an atom to be all the points that lie nearest to it. With touching spheres as the atoms, it would be −0.0009 meV per magnetic atom, in place of −0.0006.", "In its projected form, r²SCAN sees the spin density only along the direction that is being tested, so a tilt of the spins away from that direction has no exchange field. Symmetry lets the spins cant when they lie along some of these directions. The projected form leaves out the energy of that canting, which can exceed the whole anisotropy, and reverse its sign. Second variation in the multicollinear form, which includes canting but can also give an ion a false anisotropy, above all one of spin ½, would make the whole energy along b less that along [301] −0.0238 meV per magnetic atom, in place of +0.0329, and b the easiest direction.", "The finest k-mesh has 800 points, with a smearing of 0.05 eV. The directions are compared by their free energies at that smearing. The PAW data and the cutoff, of 594 eV, are the defaults of the DFT code."]}, "run_times": {"this_property": ["r²SCAN single point (14 atoms, 100 k-points, spin-polarised): 40 s on 4 vCPUs (Intel Xeon).", "NumPy and SciPy, dipolar sum over the spin density: 10 s on 4 vCPUs (Intel Xeon).", "r²SCAN single point with force-theorem magnetic anisotropy, continued from the converged state, 2 runs (14 atoms, 100 k-points, 800-point k-mesh for the non-self-consistent bands, spin-polarised): 5.9 to 7.6 min each on 4 vCPUs (Intel Xeon).", "Together these used 57 vCPU-minutes."]}}